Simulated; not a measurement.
{"step": "SiBrI3* → SiI3* + Br*", "face": "C49-TiSi₂(021)", "about": "Part of a network of reactions for the thermal atomic layer deposition of TiSi2 on itself. The slab was cut from the crystal at rev-vdW-DF2's lattice (a = 3.537, b = 13.585, c = 3.572 Å), and is 8.6 Å thick, with its lowest 56% of atoms held and Si outermost. In rev-vdW-DF2 it had the lowest surface energy, by only 0.1%, of 34 endings of 9 low-index faces that aren't polar, each in its smallest cell, at chemical potentials midway between those of the film's equilibria with its two neighbouring solids. In rev-vdW-DF2's tests of this slab with Cl, CO and an adatom, a finer k-mesh than the energies' moved an energy of adsorption by up to 0.010 eV (0.7%), a wider cell (where the site was the same) by 0.01 eV (0.8%), and more held layers by 0.04 eV (3.3%), where the percentages are of those energies' mean size. By rev-vdW-DF2's static energies this ending would take up more Si even at the film's Si-poor limit, so a lone fragment here binds to a face that would probably be partly covered. The solid TiSi2 of a cycle's reactions is the usual form, against which this one's static energy is -0.015 eV an atom in rev-vdW-DF2. The film is taken to be this form of the crystal, though it may grow in another, or be amorphous.", "method": "Plane-wave PAW DFT in our DFT code. rev-vdW-DF2 made the structures and vibrations, from starts that learned potentials proposed, and r²SCAN+rVV10, optB88-vdW and RPBE are single points on those structures. optB88-vdW is close kin to rev-vdW-DF2, so their agreement shows little, and RPBE has no dispersion, so it binds large fragments too weakly. A star marks what is adsorbed. Each fragment is alone in its cell on a clean face, where a film that grows is crowded and rough. Energies are electronic, with no zero-point energy unless they say so. The slab is Ti30Si60, with its lowest 50 atoms held, in a cell of 1.36 nm² by 27.5 Å, with a dipole correction. Its k-mesh is 2×2 shifted for structures and 3×3 for energies, which are extrapolated from a Gaussian smearing of 0.2 eV. Each energy had a search for lower electronic states. rev-vdW-DF2's also tested for a magnet, and the other methods have spin only where it found one. Wavenumbers are with the slab held still, so by the reduced mass the stretch of a bond to one of its atoms is too low, by up to about half where that atom is much the lighter. Reactants and products are each at their lowest found, and apart, from runs that aren't among those timed here. For a metal complex that any cycle doses, a whole silane, H2, O2, O3 and N2O, that is only among the forms in which it lands from the gas. Free molecules and solids were relaxed in rev-vdW-DF2 too, in cells and meshes of their own, and each method has one cutoff for them and the slab. Atoms count as bonded within 1.22 times the sum of their covalent radii plus 0.1 Å, and hollows of different stacking aren't told apart.", "search": "The learned potential PET-MAD began 36 scans and 80 guesses with the bonds half made, and refined the lowest. Another learned potential climbed from 32 copies of the lowest tops. DFT tried 4 of the lowest paths, and a lower one may exist. Moves between sites and conformers are taken to be faster than the step. One calculator jumped between all these structures, which is the likely cause of any warning on its trajectory's energy.", "known_errors": ["Against 15 barriers of small molecules on Ru, Rh, Ir and NiAl, derived from measurements (three are those of functionals that match molecular beams, one of them RPBE), the mean absolute error was 0.41 eV (46% of the mean size) in rev-vdW-DF2, 0.50 (55%) in r²SCAN+rVV10, 0.35 (39%) in optB88-vdW and 0.16 (18%) in RPBE. On average rev-vdW-DF2 put the 7 from the gas 0.56 eV (77%) too low, the 5 splittings on the surface 0.29 eV (31%) too low and the 3 recombinations 0.28 eV (22%) too high. In rev-vdW-DF2, 29 differences between them of over 0.2 eV (0.87 on average) were 58% off, and 86% had the right sign. So rev-vdW-DF2 missed our pass mark (0.2 eV and 25%, with differences under 50% off and 85% right in sign). RPBE met it. Trends between faces are barely tested. No measured case had a halogen, a precursor or a large ligand, or was on Mo or a silicide.", "A random 162 steps were searched again on PET-MAD alone, about three times as hard and from another seed. In rev-vdW-DF2 its top was over 0.1 eV lower (about 14% of a typical barrier) in 24, and that much higher in 11. Only 10 of the lower ones were converged saddles that lead to the products, and those were at most 0.5 eV lower.", "As a test of the program alone, VASP made r²SCAN+rVV10 single points on the same structures for 1099 steps of smaller fragments without spin. Its barriers differed from our DFT code's by a mean 0.004 eV (0.6% of their mean size), and by at most 0.03."], "outcome": "The top is a saddle that was converged on DFT's forces, with a negative curvature along its mode. DFT relaxations from its two sides gave the structures before and after it. Those could stop at 0.05 eV/Å, so either may be a shelf and no true minimum.", "top_above_the_reactants_eV": {"r²SCAN+rVV10": 0.55, "optB88-vdW": 0.49, "RPBE": 0.61}, "top_above_the_free_molecule_eV": {"r²SCAN+rVV10": -0.04, "optB88-vdW": -0.26, "RPBE": 0.9, "signs": "differ, but only by RPBE's"}, "rates": {"about": "By transition-state theory, at kT/h over the highest in free energy of the top and the two sides, with no tunnelling, diffusion or count of equivalent paths. Where two fragments meet, a constant is per site, and is to be multiplied by both coverages. The adsorbate's atoms vibrate harmonically on a rigid slab, with imaginary modes and those under 50 cm⁻¹ raised to that, which understates the entropy of what is loosely bound.", "°C": [200, 300, 400], "forward": {"rev-vdW-DF2_zero_point_change_to_the_top_eV": -0.02, "rev-vdW-DF2_prefactor_over_the_top_at_300_°C_per_s": "6.0e+12", "log10_rate_constant_per_s": {"rev-vdW-DF2": [8.1, 9.0, 9.5], "r²SCAN+rVV10": [7.2, 8.2, 8.9], "optB88-vdW": [7.8, 8.7, 9.3], "RPBE": [6.5, 7.6, 8.4], "range": [1.6, 1.4, 1.1], "range_without_RPBE": [0.9, 0.8, 0.6]}}, "backward": {"rev-vdW-DF2_zero_point_change_to_the_top_eV": -0.01, "rev-vdW-DF2_prefactor_over_the_top_at_300_°C_per_s": "1.5e+13", "log10_rate_constant_per_s": {"rev-vdW-DF2": [-11.1, -6.8, -3.8], "r²SCAN+rVV10": [-12.1, -7.7, -4.6], "optB88-vdW": [-8.8, -5.0, -2.3], "RPBE": [-1.7, 0.9, 2.8], "range": [10.4, 8.6, 7.4], "range_without_RPBE": [3.3, 2.7, 2.3]}}, "from_the_gas": {"about": "Of an ideal gas that is trapped at every collision, and then either leaves or takes this step, on 15 sites a nm².", "collisions_per_site_and_s_at_10_Pa": [3700.0, 3300.0, 3100.0], "log10_chance_per_collision": {"rev-vdW-DF2": [-3.5, -3.6, -3.6], "r²SCAN+rVV10": [-4.7, -4.6, -4.5], "optB88-vdW": [-2.5, -2.8, -2.9], "RPBE": [-14.8, -12.9, -11.6], "range": [12.3, 10.1, 8.7], "range_without_RPBE": [2.2, 1.8, 1.6]}}}, "in_rev-vdW-DF2": {"apart": {"SiBrI3*": "no bond to the slab", "Br*": "Br to 1 Si and 1 Ti", "SiI3*": "I to 1 Si and 1 Ti; Si to 1 Si and 1 Ti; I to 1 Si and 2 Ti"}, "along_the_path": {"before": {"eV_against_the_top_on_the_structures_mesh": -0.36, "parting_Br1–Si2_Å": 2.22, "bonded": "no bond to the slab"}, "top": {"eV_against_the_top_on_the_structures_mesh": 0.0, "parting_Br1–Si2_Å": 2.53, "bonded": "Br to 1 Si"}, "after": {"eV_against_the_top_on_the_structures_mesh": -1.61, "parting_Br1–Si2_Å": 3.82, "bonded": "Br to 1 Si and 1 Ti; Si to 2 Si and 1 Ti; I to 1 Si (×2)"}}, "at_the_top": {"bonds_to_the_slab_Å": {"Br1–Si(s)": [2.48]}, "own_bonds_Å": {"Br1–Si2": 2.53, "Si2–I3": 2.48, "Si2–I4": 2.49, "Si2–I5": 2.49}, "bader_charge_e": -0.34, "bader_charges_e": {"Br1": -0.5, "Si2": 1.24, "I3": -0.35, "I4": -0.36, "I5": -0.36}, "work_function_eV": {"clean": 4.95, "with_it": 4.8}, "largest_move_of_a_slab_atom_Å": 0.29, "wavenumbers_cm-1": "54i 4 12 13 23 25 27 53 64 75 86 118 267 353 368", "structure_Å": "Br1 0.00 0.00 1.73; Si2 -1.17 -1.20 3.62; I3 -0.42 -0.40 5.85; I4 -3.59 -0.80 3.22; I5 -0.64 -3.60 3.24; Si(s) -0.67 -0.81 -0.52"}}, "notes": ["SiBrI3* is taken as it lands from the gas, with no full bond from its Si to the slab. A form with one may be much lower, and may be the one in which it lands on another face.", "Past the top further bonds part, to give SiI2* + Br* + I*, so the path doesn't end at the equation's products, and any backward rate follows only from detailed balance.", "In RPBE the reactant lies above the free molecule at this structure, so that method's rates here mean little."], "notes_on_the_results": {"doubts": ["SiI3* moves an atom of the slab by 1.19 Å, so it doesn't simply lie on the face as that was cut."]}, "run_times": ["a search for a fragment's poses with the learned potential PET-MAD (95 atoms): 533 s on 16 vCPUs (Intel Xeon).", "a search for a step's saddles with the learned potential PET-MAD (95 atoms): 3,454 s on 16 vCPUs (AMD EPYC).", "rev-vdW-DF2 search for a saddle and its ends in our DFT code, with the learned potential PET-MAD choosing the steps, 2 runs (95 atoms): 1,154 to 1,404 s each on 16 vCPUs (AMD EPYC, Intel Xeon).", "rev-vdW-DF2 relaxation of a slab in our DFT code (90 atoms): 52 s on 16 vCPUs (Intel Xeon).", "rev-vdW-DF2 single point on a slab in our DFT code, with a search for lower electronic states, 3 runs (90 to 95 atoms): 22 to 345 s each on 16 vCPUs (AMD EPYC).", "r²SCAN+rVV10 single point on a slab in our DFT code, with a search for lower electronic states, 2 runs (90 to 95 atoms): 124 to 246 s each on 16 vCPUs (AMD EPYC, Intel Xeon).", "optB88-vdW single point on a slab in our DFT code, with a search for lower electronic states, 2 runs (90 to 95 atoms): 68 to 92 s each on 16 vCPUs (AMD EPYC, Intel Xeon).", "RPBE single point on a slab in our DFT code, with a search for lower electronic states, 2 runs (90 to 95 atoms): 36 to 38 s each on 16 vCPUs (AMD EPYC).", "searches for saddles and their ends with a learned potential, and not DFT (95 atoms): 31 s on one shared H100.", "rev-vdW-DF2 force constants of an adsorbate by finite differences in our DFT code (95 atoms): 1,260 s on 16 vCPUs (Intel Xeon)."]}